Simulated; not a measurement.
{"formula": "ZnIn2SnSb4", "space_group": "I-42m", "property": "surface energy and band edges", "of": {"face": "(1 0 1)", "termination": "half a plane of Zn, with Sb at 0.67 Å beneath it as cut"}, "method": {"name": "r²SCAN+rVV10 on a slab, with HSE06 for the band edges that are marked so", "program": "dft", "known_error": "In our tests on ten faces, ionisation energies were on average 0.4 eV off in HSE06 and 0.8 in r²SCAN, and up to 1.1 and 1.7 too low (MgO), and seven faces' affinities 0.3 and 0.4 eV off on average, and up to 0.9 and 1.2; the surface energy is untested."}, "notes": ["The cut leaves half of one plane on each side, and a face that ends in a whole plane can have very different values.", "The cut breaks 4.4 In–Sb (2.81 Å) and 4.4 Zn–Sb (2.64 Å) bonds per nm², for the two new faces together.", "The slab is bare and stoichiometric. A learned potential (PET-OMat) chose its cut and starting positions, from which r²SCAN+rVV10 relaxed it, with its middle held. A reconstruction may have been missed.", "The remaining notes are on the crystal's structure and ground state.", "With spin–orbit coupling a gap in r²SCAN+rVV10 is usually too narrow, so it needn't be nearer the real one than the gap without."], "caution": "Some of these results are doubtful; see the notes after them.", "values": {"surface_energy_J_per_m2": 0.72, "ionisation_energy_eV": 4.57, "electron_affinity_eV": 4.46, "ionisation_energy_hse06_eV": 4.69, "electron_affinity_hse06_eV": 4.29, "gap_at_face_eV": 0.11, "tensile_surface_stress_averaged_over_directions_N_per_m": 0.2, "outer_atoms_move_out_from_slab_middle_A": {"Zn": -1.1}}, "structure": {"cell": {"a": 6.397, "c": 12.844}, "sites": [["Zn", "2a", 0, 0, 0], ["In", "4d", 0, 0.5, 0.25], ["Sn", "2b", 0, 0, 0.5], ["Sb", "8i", 0.2374, 0.2374, 0.12]], "relaxed_in": "r²SCAN+rVV10", "starting_structure": "a calculated one, made by putting other elements into a structure from the Materials Project or the Crystallography Open Database and relaxing it with the learned potential PET-OMat", "slab": {"atoms": 64, "thickness_A": 22.9, "surface_cell": {"a": 6.4, "b": 14.35, "gamma": 90.0}}}, "ground_state": {"method": "r²SCAN+rVV10", "program": "dft", "energy_above_hull_meV_per_atom": 5, "magnetic_order": "none"}, "notes_on_the_results": {"notes": ["Relaxing moves Zn atoms by up to 1.2 Å, so the values are of a face that has rearranged, and may no longer end as it was cut.", "The values leave out spin–orbit coupling, which takes the crystal's gap from 0.11 to 0.00 eV, and can move both band edges. If it inverts the bands, the real face may have states that cross the gap.", "Another cut of this face, which the learned potential puts about as low or lower, wasn't calculated to the end or failed a check.", "The remaining notes are on the crystal's structure and ground state.", "In r²SCAN+rVV10, a gap as narrow as this crystal's is often half the real one, or less."]}, "run_times": {"this_property": ["The learned potential PET-OMat, first guess at the structure, which DFT may not use (8 atoms): 11 s on 4 vCPUs (AMD EPYC).", "The learned potential PET-OMat, screening and relaxations of candidate slabs, 3 runs (at most 128 atoms): from 56 s (1 face) to 4.3 min (13 faces) on 16 vCPUs, summing to 6.4 min.", "r²SCAN+rVV10 single point, 23 runs: from 15 s (24 atoms, 9 k-points, cell with vacuum) to 4.0 min (48 atoms, 45 k-points, cell with vacuum) on 16 vCPUs (AMD EPYC), summing to 22 min.", "r²SCAN+rVV10 single point, 6 runs: from 16 s (8 atoms, 150 k-points) to 44 s (16 atoms, 60 k-points) on 4 vCPUs, summing to 2.6 min.", "r²SCAN+rVV10 relaxation in a fixed cell, 8 runs (cell with vacuum): from 17 s (16 atoms, 16 k-points, 5 steps) to 3.2 min (64 atoms, 8 k-points, 8 steps) on 16 vCPUs (AMD EPYC), summing to 9.9 min.", "r²SCAN+rVV10 single point with band energies, 4 runs (cell with vacuum): from 27 s (24 atoms, 25 k-points, bands at 16 k-points) to 2.9 min (64 atoms, 10 k-points, bands at 14 k-points) on 16 vCPUs (AMD EPYC), summing to 6.7 min.", "r²SCAN+rVV10 single point with band energies (8 atoms, 75 k-points, bands at 1 k-point): 10 s on 4 vCPUs (AMD EPYC).", "HSE06 single point with band energies, 2 runs (8 atoms, 75 k-points): 35 s (bands at 3 k-points) and 43 s (bands at 1 k-point) on 16 vCPUs.", "HSE06 single point, 3 runs (cell with vacuum): from 3.4 min (16 atoms, 9 k-points) to 32 min (32 atoms, 6 k-points) on 16 vCPUs (AMD EPYC), summing to 44 min.", "HSE06 single point (48 atoms, 6 k-points, cell with vacuum): 2.8 h on 32 vCPUs (AMD EPYC).", "Together these used 115 vCPU-hours.", "These runs were for 6 cuts of its faces together."]}}